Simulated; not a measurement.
{"formula": "FeNi5Pt6", "space_group": "Immm", "property": "plasma frequency and Fermi velocity", "method": {"name": "r²SCAN", "program": "The DFT code and BoltzTraP2 26.3.1", "known_error": "In our tests on 28 metals, its plasma frequencies missed the measured ones by 13% in the median and were mostly too high, most of all in the magnets Fe and FeSn, at 1.7 and 2.6 times the measured."}, "notes": ["BoltzTraP2 interpolated the bands from 4246 irreducible k-points. The sums over the Fermi surface are at 300 K, without spin–orbit coupling. The plasma frequency is Drude's, unscreened. All electrons are taken to have one mean free path λ, which isn't calculated. Correlations that make electrons heavier are left out.", "These are the figures of the magnetic order that is given, and can change much with that order.", "The remaining notes are on the crystal's structure and ground state.", "r²SCAN puts the magnetic metals Cr, Fe and Co too low in energy beside many of their compounds, so one that has been made can seem unstable, most of all where that element is among its competing phases.", "A non-collinear magnetic order, of which none was calculated, may be lower.", "r²SCAN can give a metal moments that are too large, or that the real one lacks, and can choose the wrong order."], "values": {"plasma_frequency_eV": 5.66, "rms_fermi_velocity_1e5_m_per_s": 4.23, "resistivity_times_mean_free_path_1e-16_ohm_m2": 8.88, "lowest_plasma_frequency_eV": 5.3, "highest_plasma_frequency_eV": 5.87, "resistivity_times_mean_free_path_along_best_axis_1e-16_ohm_m2": 8.38, "resistivity_times_mean_free_path_along_worst_axis_1e-16_ohm_m2": 9.8, "spin_polarisation_of_current_percent": 56}, "structure": {"cell": {"a": 3.834, "b": 7.218, "c": 11.495}, "sites": [["Fe", "2a", 0, 0, 0], ["Ni", "2d", 0.5, 0, 0.5], ["Ni", "4i", 0, 0, 0.337], ["Ni", "4j", 0.5, 0, 0.1662], ["Pt", "4h", 0, 0.2528, 0.5], ["Pt", "8l", 0, 0.2498, 0.1675]], "relaxed_in": "r²SCAN", "starting_structure": "a calculated one from the Alexandria database"}, "ground_state": {"method": "r²SCAN", "program": "dft", "energy_above_hull_meV_per_atom": 3, "magnetic_order": "ferromagnetic"}, "notes_on_the_results": {"notes": ["The plasma frequency is 5.87 eV along c, 5.81 along a and 5.30 along b, with a root mean square of 5.66.", "The resistivity times λ is 8.38 × 10⁻¹⁶ Ω m² along c, 8.60 along a and 9.80 along b, with a harmonic mean of 8.88.", "The mean plasma frequency is 5.00 eV for the majority spin and 2.66 eV for the minority spin, which add in squares. In these sums the two spins have 0.16 and 0.75 states per eV and atom, with root-mean-square velocities of 8.82 and 2.20 × 10⁵ m/s. With one relaxation time, the current's spin polarisation is 56%, in favour of the majority spin."]}, "run_times": {"this_property": ["r²SCAN single point with band energies, 26 runs (12 atoms, 540 k-points, spin-polarised): from 29 s (bands at 280 k-points) to 1.8 min (bands at 303 k-points) on 16 vCPUs, summing to 28 min.", "BoltzTraP2, band interpolation and Boltzmann transport, 4 runs (12 atoms, 20 bands): from 30 s (98 irreducible k-points) to 63 s (1,513 irreducible k-points) on 4 vCPUs, summing to 2.8 min.", "BoltzTraP2, band interpolation and Boltzmann transport (12 atoms, 20 bands, 4,246 irreducible k-points): 1.8 min on 32 vCPUs (Intel Xeon).", "Together these used 8.6 vCPU-hours."]}}